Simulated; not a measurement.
{"formula": "SrSn2As2", "space_group": "R-3m", "property": "surface energy and work function", "of": {"face": "(0 1 -1 2)", "termination": "Sn, with As at 0.82 Å beneath it as cut"}, "method": {"name": "r²SCAN+rVV10 on a slab", "program": "dft", "known_error": "In our r²SCAN tests, work functions were 0.2 eV too low on average and up to 0.7 (37 faces of 16 crystals), and five elements' mean surface energies within 21% of measurement; compounds' are untested."}, "notes": ["The surface stress is rough: in our test on one face of a metal, it went from 0.8 to 1.9 N/m with the mesh and the thickness.", "The cut breaks 5.1 Sn–As (2.79 Å), 5.1 Sn–Sn (3.32 Å) and 5.1 Sr–As (3.14 Å) bonds per nm², for the two new faces together.", "The slab is bare and stoichiometric. A learned potential (PET-OMat) chose its cut and starting positions, from which r²SCAN+rVV10 relaxed it. A reconstruction may have been missed, and no other thickness was tried.", "The values leave out spin–orbit coupling."], "caution": "Some of these results are doubtful; see the notes after them.", "values": {"surface_energy_J_per_m2": 0.52, "work_function_eV": null, "tensile_surface_stress_averaged_over_directions_N_per_m": 0.7, "outer_atoms_move_out_from_slab_middle_A": {"Sn": -0.36}}, "structure": {"cell": {"a": 4.225, "c": 26.698}, "sites": [["Sr", "3a", 0, 0, 0], ["Sn", "6c", 0, 0, 0.2088], ["As", "6c", 0, 0, 0.4072]], "relaxed_in": "r²SCAN+rVV10", "starting_structure": "a measured one from the Crystallography Open Database", "slab": {"atoms": 25, "thickness_A": 17.6, "surface_cell": {"a": 4.22, "b": 9.23, "gamma": 90.0}}}, "ground_state": {"method": "r²SCAN+rVV10", "program": "dft", "energy_above_hull_meV_per_atom": 0, "magnetic_order": "none"}, "notes_on_the_results": {"notes": ["The crystal has next to no gap, but the slab has one of 0.39 eV, and its Fermi level is taken at the middle of that. So its levels are unreliable, and aren't given as values.", "The remaining notes are on the crystal's structure and ground state.", "The ground state's bands, in r²SCAN+rVV10, touch or overlap only slightly, and that functional can close a real gap."]}, "run_times": {"this_property": ["The learned potential PET-OMat, first guess at the structure, which DFT may not use (5 atoms): 11 s on 4 vCPUs (AMD EPYC).", "The learned potential PET-OMat, screening and relaxations of candidate slabs, 3 runs (at most 112 atoms): from 25 s (1 face) to 76 s (14 faces) on 16 vCPUs (Intel Xeon), summing to 2.1 min.", "r²SCAN+rVV10 relaxation in a fixed cell, 3 runs (cell with vacuum): from 12 s (10 atoms, 81 k-points, 4 steps) to 60 s (25 atoms, 36 k-points, 5 steps) on 16 vCPUs (AMD EPYC), summing to 2.1 min.", "r²SCAN+rVV10 single point, 4 runs: from 23 s (10 atoms, 169 k-points, cell with vacuum) to 67 s (5 atoms, 1,482 k-points) on 4 vCPUs (AMD EPYC), summing to 3.1 min.", "r²SCAN+rVV10 single point, 2 runs (25 atoms, cell with vacuum): 51 s (78 k-points) and 70 s (65 k-points) on 16 vCPUs (AMD EPYC).", "r²SCAN+rVV10 single point with band energies, 3 runs (cell with vacuum): from 18 s (10 atoms, 169 k-points, bands at 16 k-points) to 64 s (25 atoms, 65 k-points, bands at 24 k-points) on 16 vCPUs (AMD EPYC), summing to 2.3 min.", "Together these used 2.5 vCPU-hours.", "These runs were for 3 cuts of its faces together."]}}